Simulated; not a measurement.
{"formula": "AgIn4Ga5", "space_group": "C2", "property": "relaxed structure and formation energy", "method": {"name": "r²SCAN", "program": "dft", "known_error": "On alloys and other crystals with few anions or none in our tests, it missed measured formation enthalpies by 0.05 eV per atom and volumes by 1.5% on average. Its competing phases and elements may have used any of our builds. Put on one zero, their energies agreed within 0.13 meV per atom in nine of ten, but about one magnetic run in fifty ended in another state."}, "notes": ["The hull is built from a list of measured and predicted phases of these elements, in the same method. Most of those were relaxed by a learned potential and then loosely by DFT, which in a few left the potential's cell as it was.", "In our tests the cohesive energies of 22 transition metals missed by 0.4 eV per atom on average, and a compound carries its elements' errors in proportion.", "The states at the Fermi level are averaged over about 0.1 eV.", "A label such as In1 counts that element's sites, in the structure's order.", "The formation energy is relative to fcc Ag, tetragonal In and α-Ga.", "Our list of phases has no other structure of this formula, so none was compared."], "structure": {"cell": {"a": 11.72, "b": 5.809, "c": 8.361, "beta": 130.9}, "sites": [["Ag", "2a", 0, 0, 0], ["In", "4c", 0.0581, 0.2285, 0.3571], ["In", "4c", 0.1961, 0.7195, 0.7781], ["Ga", "2a", 0, 0.4763, 0], ["Ga", "4c", 0.1049, 0.7289, 0.3533], ["Ga", "4c", 0.2489, 0.2206, 0.8125]], "relaxed_in": "r²SCAN", "before_relaxation": {"source": "a calculated one from the Alexandria database", "space_group": "P1", "cell": {"a": 5.713, "b": 6.764, "c": 6.863, "alpha": 82.82, "beta": 66.95, "gamma": 66.61}, "sites": [["Ag", "1a", 0, 0, 0], ["In", "1a", 0.1584, 0.3891, 0.7546], ["In", "1a", 0.2894, 0.6128, 0.2398], ["In", "1a", 0.5223, 0.7447, 0.6352], ["In", "1a", 0.9271, 0.2587, 0.3611], ["Ga", "1a", 0.4707, 0.0067, 0.9941], ["Ga", "1a", 0.4967, 0.1216, 0.357], ["Ga", "1a", 0.6451, 0.3346, 0.8428], ["Ga", "1a", 0.8025, 0.6701, 0.1497], ["Ga", "1a", 0.9561, 0.8815, 0.6386]]}}, "values": {"formation_energy_eV_per_atom": 0.054, "energy_above_hull_meV_per_atom": 73, "cohesive_energy_eV_per_atom": 2.61, "band_gap_eV": 0.0, "states_at_fermi_level_per_eV_per_atom": 0.38, "unenhanced_sommerfeld_coefficient_mJ_per_K2_per_mol_of_atoms": 0.89, "density_g_per_cm3": 7.07, "volume_Å3_per_atom": 21.51, "magnetic_order": "none", "dimensions_of_bonding": 3, "is_polar": true, "nearest_neighbours_Å": {"Ga–Ga": 2.66, "Ag–Ga": 2.77, "In–Ga": 2.88}, "neighbours": {"Ag": "6 Ga at 2.77 to 3.04 Å and 4 In (2 at 2.91 and 2 at 3.02 Å)", "In1": "6 Ga at 2.88 to 2.99 Å, 1 Ag at 2.91 Å and 1 In at 3.44 Å", "In2": "6 Ga at 2.93 to 3.11 Å and 1 Ag at 3.02 Å", "Ga1": "4 Ga (2 at 2.66 and 2 at 2.76 Å), 2 Ag at 2.77 and 3.04 Å and 4 In (2 at 2.96 and 2 at 3.11 Å)", "Ga2": "2 Ga at 2.76 and 2.82 Å, 1 Ag at 2.82 Å and 5 In (1 at 2.93, 3 at 2.96 and 1 at 2.99 Å)", "Ga3": "2 Ga at 2.66 and 2.82 Å, 1 Ag at 2.78 Å and 5 In at 2.88 to 3.04 Å"}, "lowest_mixture_of_other_formulas": [{"formula": "Ga", "share_of_atoms": 0.467}, {"formula": "Ag3In8Ga", "space_group": "Pm-3m", "share_of_atoms": 0.4, "formation_energy_eV_per_atom": -0.05, "structure_is_from": "Alexandria"}, {"formula": "In", "share_of_atoms": 0.133}], "energy_above_that_mixture_meV_per_atom": 73}, "notes_on_the_results": {"notes": ["DFT reaches this structure both by itself and after a learned potential has taken the relaxation's first steps. No distortion of lower symmetry was looked for, except any that an order of spins or orbitals brings, so the crystal may be unstable against one.", "The crystal's relaxation began in space group P1 with 10 atoms in the primitive cell, and ended within 0.03 Å of the higher symmetry of space group C2.", "No moments survive from a start with parallel spins."]}, "run_times": {"relaxation_and_ground_state": ["The learned potential PET-MAD, first guess at the structure, which DFT may not use (10 atoms): 15 s on 4 vCPUs (AMD EPYC).", "r²SCAN single point, 2 runs (10 atoms, 48 k-points, spin-polarised): 16 to 17 s each on 4 vCPUs (AMD EPYC).", "r²SCAN single point, 2 runs (10 atoms, 180 k-points, light settings): 10 s and 16 s (spin-polarised) on 16 vCPUs (AMD EPYC).", "r²SCAN relaxation, 4 runs (10 atoms): from 20 s (80 k-points, 6 steps) to 81 s (486 k-points, 7 steps) on 16 vCPUs (AMD EPYC), summing to 3.5 min.", "r²SCAN single point with band energies (10 atoms, 252 k-points, bands at 574 k-points): 31 s on 16 vCPUs (AMD EPYC).", "Together these used 74 vCPU-minutes."]}}